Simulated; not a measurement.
{"formula": "Rb3K3MgI8", "space_group": "R-3m", "property": "relaxed structure and formation energy", "method": {"name": "r²SCAN+rVV10", "program": "our DFT code"}, "notes": ["A learned potential took the relaxation's first steps, and DFT finished it. No distortion of lower symmetry was looked for, except any that an order of spins or orbitals brings, so the crystal may be unstable against one.", "The values with spin–orbit coupling rest on a further run, with no atom moved. All the others leave it out. In our tests on six compounds, our DFT code and VASP differed by 0.01 eV per atom on average in the coupling's effect on the formation energy.", "The hull is built from a list of measured and predicted phases of these elements, in the same method. Most of those were relaxed by a learned potential and then loosely by DFT, which in a few left the potential's cell as it was.", "A label such as I1 counts that element's sites, in the structure's order.", "The formation energy is relative to bcc Rb, bcc K, hcp Mg and solid I₂.", "Our list of phases has no other structure of this formula, so none was compared.", "The gap of a halide in r²SCAN+rVV10 is typically 25 to 35% too narrow, by our tests.", "With spin–orbit coupling a gap in r²SCAN+rVV10 is usually too narrow, so it needn't be nearer the real one than the gap without."], "structure": {"cell": {"a": 10.095, "c": 23.945}, "sites": [["Rb", "9d", 0.5, 0, 0.5], ["K", "9e", 0.5, 0, 0], ["Mg", "3b", 0, 0, 0.5], ["I", "6c", 0, 0, 0.2543], ["I", "18h", 0.1389, 0.8611, 0.5728]], "relaxed_in": "r²SCAN+rVV10", "before_relaxation": {"source": "a calculated one from the Alexandria database", "space_group": "R-3m", "cell": {"a": 10.301, "c": 24.597}, "sites": [["Rb", "9d", 0.5, 0, 0.5], ["K", "9e", 0.5, 0, 0], ["Mg", "3b", 0, 0, 0.5], ["I", "6c", 0, 0, 0.2539], ["I", "18h", 0.1371, 0.8629, 0.5715]]}}, "values": {"formation_energy_eV_per_atom": -1.58, "energy_above_hull_meV_per_atom": 31, "cohesive_energy_eV_per_atom": 2.83, "band_gap_eV": 4.04, "gap_is_direct": true, "least_direct_gap_eV": 4.04, "density_g_per_cm3": 3.33, "volume_Å3_per_atom": 46.96, "magnetic_order": "none", "formation_energy_with_spin_orbit_eV_per_atom": -1.565, "band_gap_with_spin_orbit_eV": 3.73, "least_direct_gap_with_spin_orbit_eV": 3.73, "dimensions_of_bonding": 3, "is_polar": false, "nearest_neighbours_Å": {"Mg–I": 2.99, "K–I": 3.47, "Rb–I": 3.59}, "neighbours": {"Rb": "6 I (2 at 3.59 and 4 at 3.63 Å) [RbI₆ octahedron, angles 72 to 108°]", "K": "6 I (2 at 3.47 and 4 at 3.52 Å) [KI₆ octahedron, angles 73 to 107°]", "Mg": "6 I at 2.99 Å [MgI₆ octahedron]", "I1": "3 K at 3.47 Å and 3 Rb at 3.59 Å", "I2": "1 Mg at 2.99 Å, 2 K at 3.52 Å and 2 Rb at 3.63 Å"}, "lowest_mixture_of_other_formulas": [{"formula": "KI", "space_group": "Fm-3m", "share_of_atoms": 0.4, "formation_energy_eV_per_atom": -1.693, "structure_is_from": "the Materials Project"}, {"formula": "RbMgI3", "space_group": "Pnma", "share_of_atoms": 0.333, "formation_energy_eV_per_atom": -1.433, "structure_is_from": "Alexandria"}, {"formula": "RbI", "space_group": "Fm-3m", "share_of_atoms": 0.267, "formation_energy_eV_per_atom": -1.71, "structure_is_from": "the Materials Project"}], "energy_above_that_mixture_meV_per_atom": 31}, "notes_on_the_results": {"notes": ["No moments survive from a start with parallel spins.", "The band gap is direct, at Γ."], "on_the_method": {"known_error": "On compounds with a large volume per atom in our tests, it missed measured formation enthalpies by 0.06 eV per atom and volumes by 1.7% on average. Its competing phases and elements may have used any of our builds. Put on one zero, their energies agreed within 0.13 meV per atom in nine of ten, but about one magnetic run in fifty ended in another state."}}, "run_times": {"relaxation_and_ground_state": ["The learned potential PET-MAD, first guess at the structure, which DFT may not use (15 atoms): 11 s on 4 vCPUs (Intel Xeon).", "Our DFT code, r²SCAN+rVV10 single point, 2 runs (15 atoms): 11 s (2×2×2 k-mesh) and 36 s (16 k-points, spin-polarised) on 4 vCPUs (Intel Xeon).", "Our DFT code, r²SCAN+rVV10 relaxation, 2 runs (15 atoms): 7 s (16 k-points, 5 steps) and 10 s (4×4×4 k-mesh, 2 steps) on 16 vCPUs (Intel Xeon).", "Our DFT code, r²SCAN+rVV10 single point with band energies (15 atoms, 16 k-points, bands at 24 k-points): 16 s on 16 vCPUs (Intel Xeon).", "Our DFT code, r²SCAN+rVV10 single point with band energies (15 atoms, 16 k-points, bands at 3 k-points): 14 s on 4 vCPUs (Intel Xeon).", "Our DFT code, r²SCAN+rVV10+SOC single point with band energies, 2 runs (15 atoms, 2×2×2 k-mesh): 14 s (bands at 7 k-points) and 14 s (with a search for the band edges over many further k-points) on 16 vCPUs (Intel Xeon).", "Together these used 21 vCPU-minutes."]}}